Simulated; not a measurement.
{"formula": "Os2Si3", "space_group": "Pbcn", "property": "the formation energy and the cohesive energy", "method": {"name": "the RPA on formation and cohesion, starting from the crystal as relaxed in r²SCAN", "program": "VASP 6.6.1", "as_run": ["VASP calculated the energy by the RPA, with exact exchange, on r²SCAN's orbitals, for the structure that r²SCAN relaxed, and moved no atom."], "by_quantity": ["formation energy, cohesive energy: RPA"], "in_general": "Exact exchange plus correlation in the random-phase approximation (RPA), on r²SCAN's orbitals, for the relaxed crystal, its elements and most free atoms, without vibrations. It takes metals and magnets. In our tests it missed 41 measured formation enthalpies by 0.05 eV per atom on average, and r²SCAN by 0.07. Twelve light insulators' cohesive energies were 0.1 to 0.4 eV per atom below the measurements in Goldzak et al. (2022). VASP gives the exchange and correlation energies. In a second check, our DFT code repeats them for the crystal and most elements, but no free atom. Our own scripts combine and extrapolate runs with several cutoffs, k-meshes, boxes and frozen cores.", "caveats": ["The error is judged from the changes with the k-mesh and from tests against a second program. The cohesive energy's error also has an allowance for the free atoms, which is largest, and partly a guess, for an open d shell. Both errors leave out the RPA's own error.", "The RPA's orbitals, r²SCAN's and not PBEsol's, were chosen here partly because they matched measured energies and volumes slightly better, in tests that may have included this crystal."]}, "notes": ["VASP calculated the energy by the RPA, with exact exchange, on r²SCAN's orbitals, for the structure that r²SCAN relaxed, and moved no atom.", "The exact exchange has a correction for the frozen outer core of Si, from separate runs with and without those shells in the valence.", "The error is judged from the changes with the k-mesh and from tests against a second program. The cohesive energy's error also has an allowance for the free atoms, which is largest, and partly a guess, for an open d shell. Both errors leave out the RPA's own error. Between two forms of one formula the elements cancel, which usually leaves an error of 0.01 to 0.025 eV per atom. The calculations went as far as 8 k-points for Os₂Si₃, with reduced cutoffs on the finest mesh."], "values": {"formation_energy_by_the_RPA_in_eV_per_atom": -0.4, "cohesive_energy_by_the_RPA_in_eV_per_atom": 6.55}, "structure": {"cell": {"a": 11.188, "b": 8.963, "c": 5.591}, "sites": [["Os", "4c", 0, 0.0374, 0.25], ["Os", "4c", 0, 0.577, 0.25], ["Os", "8d", 0.2449, 0.1871, 0.2377], ["Si", "8d", 0.0742, 0.2048, 0.9427], ["Si", "8d", 0.1324, 0.3965, 0.397], ["Si", "8d", 0.1804, 0.0636, 0.5895]], "relaxed_in": "r²SCAN", "starting_structure": "a calculated one from the Materials Project"}, "notes_on_the_results": {"notes": ["Formation energy by the RPA: −0.40 ± 0.03 eV per atom, from hcp Os (space group P6_3/mmc) and Si (space group Fd-3m), whose energies were found beforehand. Solid Os and Si are as r²SCAN+rVV10 relaxed them.", "r²SCAN itself gives a formation energy of −0.449 eV per atom.", "Cohesive energy by the RPA: 6.55 ± 0.25 eV per atom, from free atoms, without zero-point motion. For comparison, it gives 8.7 ± 0.6 for hcp Os and 4.46 for Si, in eV per atom.", "r²SCAN itself gives a cohesive energy of 6.50 eV per atom. On the same structure as the RPA, exact exchange alone gives 2.8 eV per atom. All of these leave out spin–orbit coupling, which lowers a free atom of Os, whose shell is open. That alone would make a measured cohesive energy lower."], "on_the_method": {"uncertainty_of_the_calculation": {"formation energy": "0.03 eV per atom", "cohesive energy": "0.25 eV per atom"}}}, "run_times": {"this_calculation": ["Choice of k-meshes: 2 s on 4 vCPUs (AMD EPYC).", "VASP, r²SCAN ground state, 4 runs (40 atoms): from 69 s (2 k-points) to 16 min (6×6×6 k-mesh) on 16 vCPUs, summing to 23 min.", "VASP, RPA@r²SCAN total energy with its ground state (40 atoms, 2 k-points, 400 eV cutoff, all bands, 267 eV response cutoff): 5.9 h on 32 vCPUs (AMD EPYC).", "VASP, EXX@r²SCAN energy with its ground state, 2 runs (40 atoms, 2 k-points): 3.0 to 5.5 min each on 16 vCPUs.", "VASP, RPA@r²SCAN total energy at reduced cutoffs with its ground state, 3 runs (40 atoms, 320 eV cutoff, bands to 220 eV, 150 eV response cutoff): from 24 min (2 k-points) to 5.7 h (8 k-points) on 32 vCPUs (AMD EPYC), summing to 8.5 h.", "Together these used 469 vCPU-hours."]}}